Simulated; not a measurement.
{"conductor": "Co (hcp)", "space_group": "P6_3/mmc (194)", "shape": "a free-standing (0001) film", "atoms_in_the_bare_cut's_repeat": "Co20", "nominal_thickness_nm_at_PBEsol's_lattice": 3.96, "series": ["The (0001) films of Co (hcp)"], "about": "The ballistic conductance counts the channels that are open along the current, with the atoms at rest. It's the most that this perfect periodic structure could pass, with ideal contacts, and isn't a resistivity: a real line conducts far less once it's longer than a mean free path, and roughness can scatter its surface's states most.", "method": "Plane-wave PAW DFT in VASP, in PBEsol, r²SCAN and RPBE, at 450 eV, with the datasets Co, about 15 Å of vacuum and no dipole correction. The structure is PBEsol's, and in r²SCAN and RPBE it's scaled evenly to that method's own bulk volume, without being relaxed again. The self-consistent run, which gives the work function, has a Gaussian smearing of 0.06 eV, and k-points that span 60 Å or more. In its fixed potential we took the bands and their slopes at 140 k-points in PBEsol. Our own script then continued each level linearly across its cell of that mesh, found the chemical potential at 300 K, and averaged the number of open channels over the electrons' energies. The bulk's values are calculated likewise, along the same direction. The nominal thickness is that of a layer that holds the conductor's atoms at the bulk's mean volume for an atom. The excess energy is at 0 K, over as much of the bulk crystal as its atoms make. 1 fΩ m² is 10⁻¹⁵ Ω m², and one quantum is 77.5 µS.", "structure_found_by": "It's a flat cut through the crystal. It keeps PBEsol's bulk lattice along its plane, in the shortest repeat. PBEsol relaxed all its atoms, both as cut and from a shaken start with no symmetry. The shaken one ended no lower, to within 7 meV, so PBEsol then relaxed the other. Longer repeats and other packings weren't searched, so it needn't be the lowest form, and a real film might reconstruct or break up. PBEsol's relaxation has 0.1 eV of smearing, and k-points that span 40 Å or more. With those it also tried a start with parallel moments and one with mixed signs, and larger moments where a start didn't settle. As in the bulk, it was relaxed with moments, and the lowest state was kept. The other methods start from its moments. Each method's final run also started from larger moments, whose state is taken, with no further relaxation, if it's over 3 meV lower. Another magnetic order may be lower still.", "tests": "Our sums gave free electrons' exact conductance within 1% in one, two and three dimensions, but they can miscount at a node or a small gap, usually upwards, unless the mesh there is very fine. Several metals' bulk conductances are within about 1% of those that a second code, our DFT code, gave by another method, and CoSi's and CuAl2's within 3%. A finer mesh moved most tested bulks' by at most about 1%. In seven films, of Cu, Ru, Mo, NiAl, MoP, CoSi and NbAs, a cutoff of 600 eV, 5 Å more vacuum, denser k-points or a finer mesh for the bands moved r²SCAN's conductance by at most 1.1%, its excess energy by 0.4% and its work function by 0.03 eV (0.7%). ", "lab_check": "The conductance hasn't been checked against measurements. The work functions missed our check, on 24 clean faces of ten elements, in films of 1.5 nm or more, against Derry, Kern and Worth's recommended values (as arXiv:1902.07811 quotes them). On average r²SCAN's were 0.28 eV (5.9%) off, PBEsol's 0.20 eV (4.2%) and RPBE's 0.41 eV (8.7%), mostly too low, where our mark was 5%. Their changes between faces were 38 to 43% off, against a mark of 35%, though about 89% had the right sign.", "results": {"PBEsol": {"ballistic_conductance_along": {"[11-20]": {"in_quanta_of_2e2_over_h_per_nm_of_width": 57.4, "per_area_of_the_cross_section_per_fOhm_m2": 1.12, "the_bulk's_per_fOhm_m2": 1.12, "over_the_bulk's": 1.01, "quanta_with_the_chemical_potential_shifted_by_eV": {"-0.2": 54.4, "-0.1": 55.5, "+0.1": 59.1, "+0.2": 61.8}, "percent_in_the_up_spin": 44, "conductivity_over_the_bulk's_if_all_states_had_one_lifetime": 0.997}, "[1-100]": {"in_quanta_of_2e2_over_h_per_nm_of_width": 56.2, "per_area_of_the_cross_section_per_fOhm_m2": 1.1, "the_bulk's_per_fOhm_m2": 1.09, "over_the_bulk's": 1.01, "quanta_with_the_chemical_potential_shifted_by_eV": {"-0.2": 53.6, "-0.1": 54.6, "+0.1": 57.5, "+0.2": 59.7}, "percent_in_the_up_spin": 42, "conductivity_over_the_bulk's_if_all_states_had_one_lifetime": 0.997}}, "density_of_states_at_the_chemical_potential_per_eV_and_atom_of_the_conductor": 0.853, "the_bulk's_density_of_states": 0.832, "work_function_eV": 5.12, "excess_energy_eV_per_atom": 0.082, "excess_energy_per_nominal_surface_J_m2": 2.53, "moments_in_the_atoms'_spheres_muB": {"least": 1.56, "most": 1.69, "sum": 31.58}}, "r²SCAN": {"lengths_scaled_by": 1.0093, "ballistic_conductance_along": {"[11-20]": {"in_quanta_of_2e2_over_h_per_nm_of_width": 53.5, "per_area_of_the_cross_section_per_fOhm_m2": 1.04, "the_bulk's_per_fOhm_m2": 1.06, "over_the_bulk's": 0.977, "quanta_with_the_chemical_potential_shifted_by_eV": {"-0.2": 50.9, "-0.1": 51.7, "+0.1": 54.7, "+0.2": 57.3}, "percent_in_the_up_spin": 53, "conductivity_over_the_bulk's_if_all_states_had_one_lifetime": 1.01}, "[1-100]": {"in_quanta_of_2e2_over_h_per_nm_of_width": 52.0, "per_area_of_the_cross_section_per_fOhm_m2": 1.01, "the_bulk's_per_fOhm_m2": 1.03, "over_the_bulk's": 0.98, "quanta_with_the_chemical_potential_shifted_by_eV": {"-0.2": 49.4, "-0.1": 50.3, "+0.1": 53.1, "+0.2": 55.3}, "percent_in_the_up_spin": 51, "conductivity_over_the_bulk's_if_all_states_had_one_lifetime": 1.01}}, "density_of_states_at_the_chemical_potential_per_eV_and_atom_of_the_conductor": 0.746, "the_bulk's_density_of_states": 0.786, "work_function_eV": 4.96, "excess_energy_eV_per_atom": 0.072, "excess_energy_per_nominal_surface_J_m2": 2.18, "moments_in_the_atoms'_spheres_muB": {"least": 1.79, "most": 1.88, "sum": 36.2}}, "RPBE": {"lengths_scaled_by": 1.0247, "ballistic_conductance_along": {"[11-20]": {"in_quanta_of_2e2_over_h_per_nm_of_width": 55.4, "per_area_of_the_cross_section_per_fOhm_m2": 1.06, "the_bulk's_per_fOhm_m2": 1.07, "over_the_bulk's": 0.992, "quanta_with_the_chemical_potential_shifted_by_eV": {"-0.2": 52.9, "-0.1": 54.7, "+0.1": 57.5, "+0.2": 60.4}, "percent_in_the_up_spin": 46, "conductivity_over_the_bulk's_if_all_states_had_one_lifetime": 1.0}, "[1-100]": {"in_quanta_of_2e2_over_h_per_nm_of_width": 54.0, "per_area_of_the_cross_section_per_fOhm_m2": 1.03, "the_bulk's_per_fOhm_m2": 1.04, "over_the_bulk's": 0.996, "quanta_with_the_chemical_potential_shifted_by_eV": {"-0.2": 51.8, "-0.1": 53.5, "+0.1": 55.8, "+0.2": 58.2}, "percent_in_the_up_spin": 44, "conductivity_over_the_bulk's_if_all_states_had_one_lifetime": 1.0}}, "density_of_states_at_the_chemical_potential_per_eV_and_atom_of_the_conductor": 0.905, "the_bulk's_density_of_states": 0.903, "work_function_eV": 4.74, "excess_energy_eV_per_atom": 0.064, "excess_energy_per_nominal_surface_J_m2": 1.87, "moments_in_the_atoms'_spheres_muB": {"least": 1.66, "most": 1.76, "sum": 33.54}}}, "agreement_on_the_conductance_per_area": {"[11-20]": {"range_across_methods_as_percent_of_their_mean": 8, "it_is": "within 3% of the bulk's in at least one method"}, "[1-100]": {"range_across_methods_as_percent_of_their_mean": 9, "it_is": "within 3% of the bulk's in at least one method"}}, "inside_the_film": {"about": "In PBEsol. The shares of the conductance along [11-20] weigh each state by its projections on the atoms' spheres, which favour d orbitals.", "layers": 20, "spacings_of_the_top_layers_in_the_bulk_and_here_A": [[1.981, 1.924], [1.981, 2.013], [1.981, 1.968]], "percent_of_the_conductance_by_layer_from_the_top": [["Co", 5.6], ["Co", 4.3], ["Co", 5.5], ["Co", 4.7], ["Co", 5.0], ["Co", 4.8], ["Co", 5.0], ["Co", 5.0], ["Co", 5.0], ["Co", 5.0], ["Co", 5.0], ["Co", 5.0], ["Co", 5.0], ["Co", 5.0], ["Co", 4.8], ["Co", 5.0], ["Co", 4.7], ["Co", 5.5], ["Co", 4.3], ["Co", 5.6]], "surface_states": {"about": "States with over three quarters of their weight within 5 Å of the outermost atoms. We haven't tested which of them are topological.", "percent_of_the_conductance": 1, "percent_of_the_atoms_that_lie_there": 30}}, "structure_in_PBEsol": {"repeat_A": [[2.454, 0.0, 0.0], [1.227, 2.1252, 0.0]], "currents'_directions": {"[11-20]": [1.0, 0.0, 0.0], "[1-100]": [0.0, -1.0, 0.0]}, "atoms_A": [["Co", 2.454, 1.417, 7.509], ["Co", 1.227, 0.708, 9.434], ["Co", 2.454, 1.417, 11.447], ["Co", 1.227, 0.708, 13.415], ["Co", 2.454, 1.417, 15.403], ["Co", 1.227, 0.708, 17.383], ["Co", 2.454, 1.417, 19.365], ["Co", 1.227, 0.708, 21.347], ["Co", 2.454, 1.417, 23.328], ["Co", 1.227, 0.708, 25.309], ["Co", 2.454, 1.417, 27.291], ["Co", 1.227, 0.708, 29.272], ["Co", 2.454, 1.417, 31.253], ["Co", 1.227, 0.708, 33.235], ["Co", 2.454, 1.417, 35.217], ["Co", 1.227, 0.708, 37.197], ["Co", 2.454, 1.417, 39.185], ["Co", 1.227, 0.708, 41.153], ["Co", 2.454, 1.417, 43.166], ["Co", 1.227, 0.708, 45.091]], "their_moments_muB": [1.69, 1.61, 1.56, 1.58, 1.57, 1.58, 1.57, 1.57, 1.57, 1.57, 1.57, 1.57, 1.57, 1.57, 1.58, 1.57, 1.58, 1.56, 1.61, 1.69]}, "run_times": ["PBEsol relaxation of a bulk crystal, in VASP, 2 runs (2 atoms): 19 to 57 s each on 16 vCPUs (AMD EPYC).", "PBEsol bands of a bulk crystal, in VASP (2 atoms): 169 s on 16 vCPUs (AMD EPYC).", "r²SCAN relaxation of a bulk crystal, in VASP, 2 runs (2 atoms): 47 to 175 s each on 16 vCPUs (AMD EPYC).", "r²SCAN bands of a bulk crystal, in VASP (2 atoms): 511 s on 16 vCPUs (AMD EPYC).", "RPBE relaxation of a bulk crystal, in VASP, 2 runs (2 atoms): 31 to 58 s each on 16 vCPUs (AMD EPYC).", "RPBE bands of a bulk crystal, in VASP (2 atoms): 154 s on 16 vCPUs (AMD EPYC).", "PBEsol relaxation of a film, in VASP, 3 runs (20 atoms): 788 to 9,615 s each on 16 vCPUs (AMD EPYC, Intel Xeon).", "PBEsol single point of a film, in VASP, 4 runs (20 atoms): 778 to 7,577 s each on 16 vCPUs (AMD EPYC, Intel Xeon).", "PBEsol bands of a film, in VASP (20 atoms): 2,501 s on 16 vCPUs (Intel Xeon).", "PBEsol single point of a bulk crystal, in VASP (2 atoms): 36 s on 16 vCPUs (AMD EPYC).", "r²SCAN bands of a film, in VASP (20 atoms): 36,062 s on 16 vCPUs (Intel Xeon).", "single point or bands in VASP, with no result as it passed its time limit: 43,204 s on 16 vCPUs (Intel Xeon).", "r²SCAN single point of a film, in VASP (20 atoms): 11,086 s on 32 vCPUs (Intel Xeon).", "r²SCAN single point of a bulk crystal, in VASP (2 atoms): 75 s on 16 vCPUs (AMD EPYC).", "RPBE bands of a film, in VASP (20 atoms): 2,966 s on 16 vCPUs (AMD EPYC).", "RPBE single point of a film, in VASP (20 atoms): 2,650 s on 16 vCPUs (AMD EPYC).", "RPBE single point of a bulk crystal, in VASP (2 atoms): 36 s on 16 vCPUs (AMD EPYC)."]}